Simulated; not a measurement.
{"formula": "MgV4O8", "space_group": "C2", "property": "a calculation that gave no result", "of": {"calculation": "piezoelectricity"}, "method": {"name": "piezoelectricity, for the crystal as relaxed in r²SCAN+U (U = 1 eV on V)", "program": "dft"}, "notes": ["Perturbation theory here doesn't take r²SCAN+U with spin. So this calculation moves atoms for the vibrations and the Born charges, and takes the electronic permittivity from HSE06, or failing that from PBEsol. It also repeats the whole in PBEsol, for comparison.", "The remaining notes are on the crystal's structure and ground state.", "The crystal's structure is within 0.1 Å of space group Imm2.", "In our tests on oxides, the gap in r²SCAN with a U missed measured ones by 0.5 eV on average, and was about as often too wide as too narrow.", "r²SCAN+U can choose the wrong magnetic order, or give one to a crystal that really has none."], "caution": "The crystal's structure or ground state is in some doubt; see the notes after the results.", "structure": {"cell": {"a": 8.502, "b": 7.995, "c": 5.974, "beta": 134.23}, "sites": [["Mg", "2a", 0, 0, 0], ["V", "4c", 0.0001, 0.3904, 0.7513], ["V", "4c", 0.2424, 0.1174, 0.7447], ["O", "4c", 0.0023, 0.1365, 0.7278], ["O", "4c", 0.0034, 0.6107, 0.2258], ["O", "4c", 0.2076, 0.3811, 0.2069], ["O", "4c", 0.222, 0.369, 0.7202]], "relaxed_in": "r²SCAN+U (U = 1 eV on V)", "starting_structure": "a calculated one from the Materials Project"}, "ground_state": {"method": "r²SCAN+U", "program": "dft", "energy_above_hull_meV_per_atom": 83, "magnetic_order": "antiferromagnetic"}, "notes_on_the_results": {"notes": ["Under a small strain the magnetic atoms' orbitals changed their filling, so the response couldn't be followed.", "The remaining notes are on the crystal's structure and ground state.", "The crystal's relaxation began in space group P1 with 13 atoms in the primitive cell, and ended within 0.03 Å of the higher symmetry of space group C2.", "Another structure of this formula, one from the Materials Project in space group C2/m, lies 16 meV per atom below the crystal."]}, "run_times": {"this_calculation": ["r²SCAN+U finite-difference Γ-point phonons with their ground state (26 atoms, 150 k-points, spin-polarised): 2.9 h on 16 vCPUs (Intel Xeon).", "r²SCAN+U single point with Berry-phase polarisation, 84 runs (26 atoms, spin-polarised): from 94 s to 6.1 min (both of those: 245 k-points) on 16 vCPUs (Intel Xeon), summing to 5.1 h.", "HSE06 single point (26 atoms, 36 k-points, spin-polarised): 52 min on 16 vCPUs (Intel Xeon).", "HSE06 DFPT permittivity and Born charges with their ground state (26 atoms, 36 k-points, further k-points of its own for the field's response, spin-polarised): 29 min on 32 vCPUs (Intel Xeon).", "Together these used 156 vCPU-hours."]}}